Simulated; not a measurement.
{"formula": "Zn2GeS4", "space_group": "I-42m", "property": "piezoelectric response", "method": {"name": "r²SCAN, from the Berry phases and stresses of strained cells, the Born charges and the vibrations at Γ, at 0 K", "program": "dft", "known_error": "In our tests of r²SCAN on three crystals like wurtzite, d₃₃ was 2 to 20% from the measured one, and a soft crystal's coefficients, or those whose electrons' and atoms' parts largely cancel, can be much further off."}, "notes": ["The coefficients are the independent ones of one domain, in Voigt's notation, with x along a and y in the plane of a and b. e is for a held strain, and d for a free crystal. Both change sign in the inverted crystal.", "The remaining notes are on the crystal's structure and ground state.", "The gap in r²SCAN is typically 20 to 30% too narrow, by our tests."], "caution": "Some of these results are doubtful; see the notes after them.", "values": {"largest_longitudinal_e_C_per_m2": 0.13, "largest_longitudinal_d_pC_per_N": 1.8, "largest_shear_d_pC_per_N": 5.5, "size_of_hydrostatic_d_pC_per_N": 0.0, "largest_longitudinal_g_mV_m_per_N": 24.6, "largest_thickness_coupling_k2_percent": 0.2, "largest_shear_thickness_coupling_k2_percent": 0.6, "largest_clamped_film_e31f_C_per_m2": 0.18, "largest_harvesting_figure_GPa": 0.42, "e_C_per_m2": {"e14": 0.08, "e36": 0.18}, "d_pC_per_N": {"d14": 2.0, "d36": 5.5}, "elastic_constants_GPa": {"C11": 69.7, "C12": 26.8, "C13": 41.6, "C33": 73.5, "C44": 42.7, "C66": 32.5}}, "structure": {"cell": {"a": 5.456, "c": 9.988}, "sites": [["Zn", "4d", 0, 0.5, 0.25], ["Ge", "2a", 0, 0, 0], ["S", "8i", 0.2445, 0.2445, 0.1179]], "relaxed_in": "r²SCAN", "starting_structure": "a calculated one from the Materials Project"}, "ground_state": {"method": "r²SCAN", "program": "dft", "energy_above_hull_meV_per_atom": 7, "magnetic_order": "none"}, "notes_on_the_results": {"notes": ["The longitudinal e is largest in size along (x, y, z) = (0.58, 0.58, 0.58), at +0.13 C/m². Of that, −0.61 comes from the electrons with the atoms held, and +0.74 from the atoms' shifts.", "A plate's most nearly longitudinal thickness vibration has a coupling k² of up to 0.2%, with the plate's normal along (x, y, z) = (0.59, 0.59, 0.55). Along it, the static permittivity with the cell held is 8.3, and the stiffness against stretching is 99 GPa. A shear thickness vibration's k² is up to 0.6%, with the normal along (x, y, z) = (0.74, 0.00, 0.68). Its motion is along (x, y, z) = (0.00, 1.00, 0.00), with an e of 0.13 C/m² in size and a stiffness at zero field of 37.1 GPa. The static permittivity along that normal is 8.4.", "In a film that its substrate holds in the plane, the transverse coefficient e₃₁,f, which is the charge on its faces for a stretch in the plane, is up to 0.18 C/m² in size, with the film's normal along c. With that normal, e₃₁,f is −0.18 C/m² for a stretch along (x, y, z) = (0.71, −0.71, 0.00), against +0.18 for one across that. Of the −0.18, +0.60 comes from the electrons with the atoms held, and −0.78 from the atoms' shifts, to which the vibration at 371 cm⁻¹ (76% S and 24% Ge, by kinetic energy) gives −0.49. The harvesting figure e₃₁,f²/ε is up to 0.42 GPa, with the normal along c, where the film's relative permittivity is 8.8.", "In size, the largest longitudinal d is 1.8 pC/N, along (x, y, z) = (0.58, 0.58, 0.58). The largest voltage coefficient g of a plate with electrodes on its faces, which is d over the free crystal's permittivity, both along its normal, is 24.6 mV m/N, along (x, y, z) = (0.58, 0.58, 0.57). The largest shear coefficient of any cut is 5.5 pC/N in size, with the field along c, and the shear in the plane normal to the field. The crystal isn't polar, so an equal pressure on all sides gives no polarisation.", "The electrons' and the atoms' parts largely cancel, so e and the figures that follow from it are rough."]}, "run_times": {"this_property": ["r²SCAN DFPT Γ-point phonons, permittivity and Born charges with their ground state (7 atoms, 5×5×5 k-mesh, further k-points of its own for the field's response): 72 s on 4 vCPUs (Intel Xeon Platinum 8259CL).", "r²SCAN single point with Berry-phase polarisation, 5 runs (7 atoms, 5×5×5 k-mesh): 8 to 12 s each on 4 vCPUs (Intel Xeon), summing to 49 s.", "Together these used 8.1 vCPU-minutes."]}}